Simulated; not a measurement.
{"formula": "Rb2Na2SeS", "space_group": "P4mm", "property": "electric field gradients and quadrupole couplings", "method": {"name": "r²SCAN+rVV10", "program": "dft", "known_error": "In our tests on 74 crystals, 83 quadrupole couplings of various elements lay typically 10% from the measured ones, and within 25% four times in five, though small ones can be far off."}, "notes": ["The gradients are for atoms at rest. Vzz is the tensor's principal value of largest size. A coupling is the size of eQVzz/h, for the isotope's tabulated quadrupole moment Q (Stone, IAEA, INDC(NDS)-0833, 2021). A site's number counts its element's sites in the structure's order.", "The remaining notes are on the crystal's structure and ground state.", "The gap in r²SCAN+rVV10 is typically 20 to 30% too narrow, by our tests."], "structure": {"cell": {"a": 4.747, "c": 7.662}, "sites": [["Rb", "1a", 0, 0, 0], ["Rb", "1b", 0.5, 0.5, 0.2992], ["Na", "2c", 0.5, 0, 0.662], ["Se", "1a", 0, 0, 0.4461], ["S", "1b", 0.5, 0.5, 0.8608]], "relaxed_in": "r²SCAN+rVV10", "starting_structure": "a calculated one from the Open Quantum Materials Database"}, "values": {"sites": {"Rb1": {"Vzz_1e21_V_per_m2": 1.15, "asymmetry": 0.0, "isotope": "87Rb", "quadrupole_coupling_size_MHz": 3.72, "highest_NQR_line_MHz": 1.86}, "Rb2": {"Vzz_1e21_V_per_m2": 0.92, "asymmetry": 0.0, "isotope": "87Rb", "quadrupole_coupling_size_MHz": 2.95, "highest_NQR_line_MHz": 1.48}, "Na": {"Vzz_1e21_V_per_m2": -0.29, "asymmetry": 0.54, "Vzz_axis": "at right angles to c", "isotope": "23Na", "quadrupole_coupling_size_MHz": 0.737, "highest_NQR_line_MHz": 0.386}, "Se": {"Vzz_1e21_V_per_m2": 2.55, "asymmetry": 0.0}, "S": {"Vzz_1e21_V_per_m2": 0.064, "asymmetry": 0.0, "isotope": "33S", "quadrupole_coupling_size_MHz": 0.108, "highest_NQR_line_MHz": 0.054}}}, "ground_state": {"method": "r²SCAN+rVV10", "program": "dft", "energy_above_hull_meV_per_atom": 4, "magnetic_order": "none"}, "run_times": {"this_property": ["r²SCAN+rVV10 single point with electric field gradients (6 atoms, 216 k-points): 21 s on 4 vCPUs (Intel Xeon)."]}}